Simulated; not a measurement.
{"material": "amorphous Y₇₁Si₂₉ oxide", "nominal_atomic_percent": {"O": 62.19, "Si": 10.96, "Y": 26.84}, "how_its_cells_were_made": "The learned potential PET-MAD-S 1.6 cooled 6 melts of about 100 atoms (starting temperature 3700 to 4200 K) at 82 to 92 K/ps, with its pressure corrected to DFT's, to 45% of their starting temperature, and then to 300 K in a few ps. VASP, in r²SCAN+rVV10 without spin, then relaxed each glass's atoms and volume at 0 K. Springs kept the hot anions from pairing. So fast a quench leaves more disorder than a real glass has, and the composition may really crystallise or unmix.", "cells": 6, "density": {"method": "The volume that VASP's r²SCAN+rVV10 gave after the learned potential's quench.", "known_error": "It was 4% from the measured density (root mean square) in 45 oxide glasses and dense films.", "g_per_cm3": 4.55}, "thermal_conductivity": {"method": "Calculated by the harmonic theory of Allen and Feldman, in r²SCAN+rVV10 without spin, by our plane-wave PAW DFT code. That relaxed each cell's atoms again at its volume, to 0.003 eV/Å, and found its force constants by perturbation theory, at 500 eV and Γ. They were interpolated to 4×4×4 wavevectors, with the long-ranged forces of the Born charges. A mode's diffusivity sums its couplings to the others by the heat flux, and we gave that sum's delta function a Gaussian's standard deviation of 1.1 meV, which is four spacings of the lower half of the modes. The modes have Bose–Einstein statistics, and the structure is frozen at every temperature. Anharmonicity, the long free paths of sound waves, any electrons' heat and a film's interfaces are left out.", "known_error": "It usually reads low, and it failed its check on films. For about 55 bulk oxide glasses at room temperature, it gave a median 0.8 of the measured value, and 0.65 to 1.1 for eight in ten. About a quarter of those were measured as diffusivities, which we multiplied by our own heat capacities. For 19 oxide and nitride films the median was 0.8 too, but that range was 0.5 to 1.6, and it predicted the changes between one laboratory's films no better than assuming none. In–Zn and In–Ga–Zn oxides read 0.45 to 0.75, and no oxide of Hf or Zr could be checked. Other temperatures are nearly unchecked, and the cold values can be much lower still, as Si₃N₄'s was at 100 K.", "numerical_tests": "In tests on three to fourteen oxide cells each, other k-points, a higher cutoff or HSE06 moved the value at 300 K by under 2%. Twice the atoms moved Al₂O₃'s by 2%, and SiO₂'s by −1 ± 8%. VASP's force constants, with our own sum, agreed within 3% in two cells.", "at_300_k_w_per_m_k": 0.816, "its_standard_error_over_the_cells": 0.01, "by_cell_at_300_k_w_per_m_k": {"1": 0.82, "2": 0.831, "3": 0.845, "4": 0.795, "5": 0.776, "6": 0.827}, "thermal_diffusivity_at_300_k_mm2_per_s": 0.362, "by_temperature_w_per_m_k": {"100 K": 0.445, "150 K": 0.598, "200 K": 0.7, "250 K": 0.768, "300 K": 0.816, "400 K": 0.874, "500 K": 0.907, "600 K": 0.927}}, "minimum_thermal_conductivity": {"method": "Cahill and Pohl's formula, for comparison, with the speeds of sound from Voigt's averages of VASP's r²SCAN+rVV10 elastic constants. For those a learned potential proposed how the ions follow a strain.", "known_error": "For about 75 oxides and nitrides, the value at 300 K was a median 1.0 times the measured one, and 0.7 to 1.6 for eight in ten. Such cells' Young's moduli average about a fifth under the measured ones, so the speeds are probably a tenth low.", "longitudinal_and_transverse_speeds_km_per_s": [5.75, 3.0], "at_300_k_w_per_m_k": 1.0, "at_high_temperature_w_per_m_k": 1.2}, "thermodynamics": {"method": "Our harmonic sums over the same r²SCAN+rVV10 modes of our DFT code, at constant volume.", "known_error": "They weren't checked against measurements. They leave out anharmonicity, expansion, the glass transition and the configurational entropy.", "heat_capacity_j_per_g_k": {"100 K": 0.206, "150 K": 0.312, "200 K": 0.392, "250 K": 0.451, "300 K": 0.496, "400 K": 0.555, "500 K": 0.591, "600 K": 0.613}, "vibrational_entropy_at_300_k_j_per_k_and_mole_of_atoms": 19.1, "zero_point_energy_mev_per_atom": 73.6}, "vibrations": {"method": "Our sums over the same harmonic r²SCAN+rVV10 modes and Allen–Feldman diffusivities of our DFT code, with the cells pooled. A participation ratio is 1 where all atoms share a mode's energy equally.", "known_error": "They weren't checked against measurements. In four cells of various glasses, VASP's wavenumbers agreed within about 5 cm⁻¹ (root mean square). So small a cell describes the lowest band poorly, and overstates a localised mode's participation ratio.", "columns": ["per cent of the modes", "their mean diffusivity in mm²/s", "per cent of the conductivity at 300 K", "their mean participation ratio at Γ", "per cent of the infrared intensity at Γ, by the Born charges of every cell"], "by_wavenumber_per_cm": {"0 to 100": [7.3, 0.731, 20.0, 0.27, 1.1], "100 to 200": [19.3, 0.48, 33.4, 0.34, 6.5], "200 to 300": [17.9, 0.313, 18.8, 0.42, 16.3], "300 to 400": [14.5, 0.24, 10.5, 0.32, 19.5], "400 to 500": [13.0, 0.272, 9.1, 0.32, 16.5], "500 to 600": [10.4, 0.264, 6.0, 0.34, 7.0], "600 to 700": [3.2, 0.133, 0.8, 0.15, 1.8], "700 to 800": [0.9, 0.012, 0.0, 0.04, 1.1], "800 to 900": [5.5, 0.062, 0.4, 0.07, 10.4], "900 to 1000": [5.5, 0.145, 0.7, 0.11, 14.3], "1000 to 1100": [2.4, 0.141, 0.2, 0.08, 5.5]}}, "dielectric_response": {"method": "Perturbation theory in r²SCAN+rVV10 by our DFT code, on a shifted 2×2×2 mesh, with the ions' part from the harmonic modes at Γ. One soft mode can dominate that part in a cell, so these are medians over every cell.", "known_error": "These weren't themselves checked against measurements. In 356 oxide cells both constants were a median 2% above those of a method in VASP, whose static constant erred by about 25% against measured oxides. That one was 1.6 to 1.8 times too high for five of nine films with much La or Zr, and only 0.4 to 0.6 of the four highest measured constants, those of Nb₂O₅, SrTa₂O₆, LaLuO₃ and a bismuth borate.", "electronic_dielectric_constant": 3.47, "static_dielectric_constant": 14.9, "mean_born_charges_e": {"O": -2.15, "Si": 3.11, "Y": 3.7}}, "run_times": ["r²SCAN+rVV10 relaxation, perturbation theory with a field and Allen–Feldman sums in our DFT code, 6 runs (98 to 103 atoms): 402 to 559 s each on 16 vCPUs (AMD EPYC)."]}